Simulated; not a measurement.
{"formula": "C12H16CaK2N12O16", "space_group": "C2/m", "property": "point defect", "of": {"defect": "S on N's site", "site": ["N", "4g", 0, 0.1489, 0]}, "method": {"name": "DD-RSH-CAM supercell at one k-point, with the atoms held where r²SCAN+rVV10 left them after a search in PBEsol, and corrected for its size", "program": "VASP 6.6.1, with our DFT code for the band gap and the permittivities, and pydefect 0.10.1 for the correction", "known_error": "Seventeen donors' levels were 0.19 eV from measured ones on average, but the six deeper than 0.1 eV were 0.4 off and the worst 1.7."}, "notes": ["Charges from +1 to −3 were calculated, in a supercell of 118 atoms whose images lie 10.5 Å apart. There, at one mean-value k-point, away from Γ, VASP relaxed 20 defect structures with PBEsol, and then, with r²SCAN+rVV10, the best at each charge that the defect held. A relaxation stops, often at its first step in the second functional, once it is predicted to gain under 4 meV more in the first or 8 meV in the second, and that gain is counted. One that runs out of steps may have up to 50 meV left. The size correction (after Kumagai and Oba) uses a static permittivity of 4.0 to 9.0 by axis. Of three sites it is on the one that is lowest at a charge of +1, by 0.10 and 0.20 eV in PBEsol. Its other charges were started only there, and on another site its levels may differ. Of the four sites that N has, only three were calculated.", "Only the nearest neighbours are listed, so longer bonds may be left out.", "In our tests on nine oxides of Zn, Cd or main-group metals, DD-RSH-CAM's gap was always wider than the measured one, by 0.7 eV on average. So this gap may be too wide, and levels may lie nearer one edge or both than is given.", "The remaining notes are on the crystal's structure and ground state.", "The gap in r²SCAN+rVV10 is typically 20 to 30% too narrow, by our tests."], "caution": "Some of these results are doubtful; see the notes after them.", "structure": {"cell": {"a": 10.487, "b": 16.267, "c": 6.841, "beta": 97.97}, "sites": [["K", "4i", 0.3602, 0, 0.2213], ["Ca", "2a", 0, 0, 0], ["C", "4g", 0, 0.3208, 0], ["C", "4h", 0, 0.3141, 0.5], ["C", "8j", 0.1024, 0.1832, 0.5909], ["C", "8j", 0.1032, 0.1901, 0.0906], ["O", "4g", 0, 0.3962, 0], ["O", "4h", 0, 0.3894, 0.5], ["O", "4i", 0.1058, 0, 0.3318], ["O", "4i", 0.1923, 0, 0.8579], ["O", "8j", 0.1997, 0.1476, 0.676], ["O", "8j", 0.1999, 0.1538, 0.1748], ["N", "4g", 0, 0.1489, 0], ["N", "4h", 0, 0.1414, 0.5], ["N", "8j", 0.1009, 0.2681, 0.59], ["N", "8j", 0.1005, 0.2751, 0.0911], ["H", "8j", 0.0753, 0.0482, 0.398], ["H", "8j", 0.1787, 0.2986, 0.6681], ["H", "8j", 0.1776, 0.306, 0.1687], ["H", "8j", 0.2018, 0.0487, 0.7766]], "relaxed_in": "r²SCAN+rVV10", "starting_structure": "a measured one from the Crystallography Open Database"}, "values": {"host_band_gap_eV": 8.78, "stable_charges": null, "transition_levels": [{"charges": "+1/-1", "above_valence_band_eV": 5.55, "below_conduction_band_eV": 3.23}, {"charges": "-1/-3", "above_valence_band_eV": null, "below_conduction_band_eV": null}]}, "ground_state": {"method": "r²SCAN+rVV10", "program": "our DFT code", "energy_above_hull_meV_per_atom": 6, "magnetic_order": "none"}, "notes_on_the_results": {"notes": ["VASP then ran DD-RSH-CAM on five of the defect's structures and on the perfect cell, with the atoms held. Those are the states that were stable in r²SCAN or might become so, and the hybrid hasn't tested any other charge. The valence-band top is the perfect cell's highest level, moved by r²SCAN's step from its k-point to the true top, and the gap of 8.8 eV is DD-RSH-CAM's by our DFT code. DD-RSH-CAM's share of exact exchange falls from 100% at short range to 39% at long range, which is the inverse of the crystal's electronic permittivity, and is half way between at 0.3 Å.", "The study in r²SCAN has these doubts. At a charge of −3, but for the move of the conduction-band bottom to HSE06's, electrons are bound hardly more deeply than in the perfect crystal, if at all, and may lie on the host. So that charge isn't counted. Whether a charge more negative than −1 is stable isn't known, since that turns on an energy that this method can't give. The hybrid ran only on its structures, so a level beside a charge of −3 isn't settled here either.", "As the Fermi level rises through the gap, the defect's charge seems to go from +1 to −1, then −3. (+1/−1) lies 5.55 eV above the valence-band top and 3.23 eV below the conduction-band bottom. It takes more than one electron at once (negative U), and there the charge 0 lies 0.24 eV higher. (−1/−3) isn't settled, and came out 7.11 eV above the valence-band top and 1.67 eV below the conduction-band bottom. It takes more than one electron at once (negative U), and there the charge −2 lies 0.31 eV higher.", "Counting from the valence-band top, the study from r²SCAN+rVV10's energies, in HSE06's gap of 6.2 eV, has (+1/−1) at 3.94 eV; (−1/−3) at 5.58 eV. That puts (+1/−1) 2.27 eV and (−1/−3) 0.62 eV below HSE06's conduction-band bottom. Not all of that study's levels are settled.", "At a charge of +1, it has 2 C at 1.72 Å, where N had 2 C at 1.35 Å. At a charge of −1, it has 2 C at 1.72 to 1.83 Å, where N had 2 C at 1.35 Å, and one H atom has moved 1.6 Å towards the defect's site. At a charge of −3, it has 2 C at 1.80 Å, where N had 2 C at 1.35 Å, and lies 0.3 Å off the site, and one H atom has moved 1.7 Å towards the defect's site.", "At a charge of −3, DD-RSH-CAM leaves a force of 1.7 eV/Å, net of any in the perfect cell, on an atom, so that state might gain up to some tenths of an eV by relaxing."]}, "run_times": {"this_property": ["Our DFT code, r²SCAN DFPT permittivity and Born charges with their ground state (59 atoms, 24 k-points, further k-points of its own for the field's response): 26 s on 16 vCPUs (AMD EPYC).", "Our DFT code, RPA@r²SCAN dielectric matrix at one q-point with its ground state (59 atoms, 2 k-points, 2,411 empty bands, 100 eV screening cutoff): 3.8 min on 16 vCPUs (Intel Xeon).", "Our DFT code, DD-RSH-CAM single point (59 atoms, 12 k-points): 1.9 min on 16 vCPUs (AMD EPYC).", "Our DFT code, DD-RSH-CAM's screened stand-in single point with band energies (59 atoms, 12 k-points, bands at 3 k-points): 4.4 min on 16 vCPUs (Intel Xeon).", "Our DFT code, r²SCAN single point, 2 runs (59 atoms): 14 s (24 k-points) and 21 s (80 k-points) on 16 vCPUs (AMD EPYC).", "Our DFT code, r²SCAN single point with band energies, 3 runs (59 atoms): from 17 s (24 k-points, bands at 32 k-points) to 23 s (36 k-points, bands at 4 k-points) on 16 vCPUs, summing to 62 s.", "Our DFT code, HSE06 single point with band energies (59 atoms, 12 k-points, bands at 3 k-points): 5.1 min on 16 vCPUs (Intel Xeon).", "Our DFT code, r²SCAN DFPT Γ-point phonons, permittivity and Born charges with their ground state (59 atoms, 24 k-points, further k-points of its own for the field's response): 4.2 min on 16 vCPUs (Intel Xeon).", "pydefect, finite-size charge corrections, 30 runs: 2 to 4 s each on 4 vCPUs, summing to 81 s.", "Its runs, timed or not, include those on the perfect crystal, and the semilocal search for the defect's structures."]}}